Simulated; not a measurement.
{"formula": "Al10Si2O19", "space_group": "Cmc2_1", "property": "band gap", "method": {"name": "HSE06, without phonons or spin–orbit coupling, but for the values that name the coupling", "program": "dft", "known_error": "In our tests on crystals other than halides to which it gave 4 to 6 eV, HSE06 missed 14 measured band gaps by 0.4 eV on average, nearly always too narrow, and 28 edges of absorption by as much, either way."}, "notes": ["HSE06's band edges were sought on its k-mesh, at points where the ground state's bands lie at or near their edges, and where its own levels pointed to a narrower gap. So a place that symmetry doesn't fix is usually taken from those bands, and is only rough.", "Coordinates of k are in the reciprocal axes of the conventional cell."], "values": {"band_gap_eV": 5.33, "gap_type": "indirect, but nearly direct", "valence_top_at": "near k = (0.2, 1, 0)", "conduction_bottom_at": "Γ", "least_direct_gap_eV": 5.36, "least_direct_gap_at": "Γ", "band_gap_with_spin_orbit_eV": 5.33}, "structure": {"cell": {"a": 5.865, "b": 29.972, "c": 7.607}, "sites": [["Al", "4a", 0, 0.0248, 0.0012], ["Al", "4a", 0, 0.1016, 0.3426], ["Al", "4a", 0, 0.2816, 0], ["Al", "4a", 0, 0.3553, 0.3689], ["Al", "4a", 0, 0.3976, 0.849], ["Al", "4a", 0, 0.4697, 0.5187], ["Al", "8b", 0.2427, 0.4408, 0.1726], ["Al", "8b", 0.2455, 0.1896, 0.1862], ["Si", "4a", 0, 0.1195, 0.9625], ["Si", "4a", 0, 0.258, 0.3623], ["O", "4a", 0, 0.0256, 0.607], ["O", "4a", 0, 0.08, 0.1179], ["O", "4a", 0, 0.0989, 0.7688], ["O", "4a", 0, 0.1576, 0.276], ["O", "4a", 0, 0.229, 0.1229], ["O", "4a", 0, 0.2841, 0.5594], ["O", "4a", 0, 0.3044, 0.2302], ["O", "4a", 0, 0.3353, 0.8201], ["O", "4a", 0, 0.4021, 0.2447], ["O", "4a", 0, 0.4221, 0.6476], ["O", "4a", 0, 0.476, 0.1003], ["O", "8b", 0.2318, 0.151, 0.9864], ["O", "8b", 0.2437, 0.2302, 0.3797], ["O", "8b", 0.2453, 0.0912, 0.4591], ["O", "8b", 0.2473, 0.4682, 0.3903]], "relaxed_in": "r²SCAN", "starting_structure": "a calculated one from the Materials Project"}, "ground_state": {"method": "r²SCAN", "program": "dft", "energy_above_hull_meV_per_atom": 81, "band_gap_eV": 4.22, "magnetic_order": "none"}, "notes_on_the_results": {"notes": ["At their nearest, the two edges' k-points lie 0.30 Å⁻¹ apart.", "Spin–orbit coupling doesn't change the gap in r²SCAN on this structure, and so is taken not to change HSE06's.", "The remaining notes are on the crystal's structure and ground state.", "Another structure of this formula, one from the Materials Project in space group Pm, lies 7 meV per atom below the crystal."]}, "run_times": {"this_property": ["HSE06 single point with band energies (62 atoms, 15 k-points, bands at 5 k-points): 35 s on 32 vCPUs (AMD EPYC).", "r²SCAN+SOC single point with band energies (62 atoms, 20 k-points, with a search for the band edges over many further k-points): 3.6 min on 16 vCPUs (AMD EPYC).", "Together these used 77 vCPU-minutes.", "Of these, the runs added for a study of the band edges with spin–orbit coupling (methods run: r²SCAN+SOC) used 58 vCPU-minutes.", "A calculation may also rest on runs that weren't added for it."]}}